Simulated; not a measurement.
{"formula": "TaVRu", "space_group": "I4mm", "property": "relaxed structure and formation energy", "method": {"name": "r²SCAN", "program": "dft", "known_error": "On magnetic metals in our tests, it missed measured formation enthalpies by 0.08 eV per atom and volumes by 2% on average. Its competing phases and elements may have used any of our builds. Put on one zero, their energies agreed within 0.13 meV per atom in nine of ten, but about one magnetic run in fifty ended in another state."}, "notes": ["A learned potential took the relaxation's first steps, and DFT finished it. No distortion of lower symmetry was looked for, except any that an order of spins or orbitals brings, so the crystal may be unstable against one.", "The values with spin–orbit coupling rest on a further run, with no atom moved and the spins started along c. All the others leave it out.", "The hull is built from a list of measured and predicted phases of these elements, in the same method. Most of those were relaxed by a learned potential and then loosely by DFT, which in a few left the potential's cell as it was.", "In our tests the cohesive energies of 22 transition metals missed by 0.4 eV per atom on average, and a compound carries its elements' errors in proportion.", "The states at the Fermi level are averaged over about 0.1 eV.", "The formation energy is relative to bcc Ta, bcc V and hcp Ru.", "Our list of phases has no other structure of this formula, so none was compared."], "caution": "Some of these results are doubtful; see the notes after them.", "values": {"formation_energy_eV_per_atom": -0.331, "energy_above_hull_meV_per_atom": 56, "cohesive_energy_eV_per_atom": 6.64, "band_gap_eV": 0.0, "states_at_fermi_level_per_eV_per_atom": 0.63, "unenhanced_sommerfeld_coefficient_mJ_per_K2_per_mol_of_atoms": 1.49, "density_g_per_cm3": 12.37, "volume_Å3_per_atom": 14.9, "magnetic_order": "antiferromagnetic", "kind_of_order_is_decided_in_this_method": false, "net_moment_μB_per_formula_unit": 0.0, "formation_energy_with_spin_orbit_eV_per_atom": -0.337, "band_gap_with_spin_orbit_eV": 0.0, "states_at_fermi_level_with_spin_orbit_per_eV_per_atom": 0.63, "dimensions_of_bonding": 3, "is_polar": true, "nearest_neighbours_Å": {"V–Ru": 2.65, "Ta–V": 2.7}, "neighbours": {"Ta": "5 V (4 at 2.70 and 1 at 3.11 Å), 5 Ru (4 at 2.71 and 1 at 3.09 Å) and 4 Ta at 3.08 Å", "V": "5 Ru (4 at 2.65 and 1 at 3.20 Å), 5 Ta (4 at 2.70 and 1 at 3.11 Å) and 4 V at 3.08 Å", "Ru": "5 V (4 at 2.65 and 1 at 3.20 Å), 5 Ta (4 at 2.71 and 1 at 3.09 Å) and 4 Ru at 3.08 Å"}, "lowest_mixture_of_other_formulas": [{"formula": "Ta3VRu2", "space_group": "Cmmm", "share_of_atoms": 0.667, "formation_energy_eV_per_atom": -0.393, "structure_is_from": "our own calculations"}, {"formula": "V2Ru", "space_group": "I4/mmm", "share_of_atoms": 0.333, "formation_energy_eV_per_atom": -0.374, "structure_is_from": "OQMD"}], "energy_above_that_mixture_meV_per_atom": 56}, "structure": {"cell": {"a": 3.084, "c": 9.398}, "sites": [["Ta", "2a", 0, 0, 0], ["V", "2a", 0, 0, 0.3312], ["Ru", "2a", 0, 0, 0.6714]], "relaxed_in": "r²SCAN", "before_relaxation": {"source": "a calculated one from the Alexandria database", "space_group": "I4mm", "cell": {"a": 3.106, "c": 9.43}, "sites": [["Ta", "2a", 0, 0, 0], ["V", "2a", 0, 0, 0.333], ["Ru", "2a", 0, 0, 0.6722]]}}, "notes_on_the_results": {"notes": ["The magnetic order is undecided, since the lowest states are too close to rank with confidence. DFT often gives a metal weak moments that the real one lacks, so this one's may not be real."]}, "run_times": {"relaxation_and_ground_state": ["The learned potential PET-OMat, first guess at the structure, which DFT may not use (3 atoms): 11 s on 4 vCPUs (Intel Xeon).", "r²SCAN single point, 10 runs: from 5 s (3 atoms, 243 k-points, spin-polarised) to 32 s (6 atoms, 600 k-points, spin-polarised, light settings) on 4 vCPUs (AMD EPYC), summing to 2.0 min.", "r²SCAN single point, 2 runs (6 atoms, spin-polarised): 18 s (588 k-points, light settings) and 18 s (2,250 k-points) on 16 vCPUs (AMD EPYC).", "r²SCAN relaxation (3 atoms, 800 k-points, 6 steps): 5 s on 4 vCPUs (AMD EPYC).", "r²SCAN relaxation, 4 runs: from 8 s (3 atoms, 4,500 k-points, spin-polarised, 2 steps) to 26 s (6 atoms, 2,250 k-points, spin-polarised, 5 steps) on 16 vCPUs (AMD EPYC), summing to 72 s.", "r²SCAN single point with band energies (6 atoms, 2,250 k-points, bands at 234 k-points, spin-polarised): 25 s on 16 vCPUs (AMD EPYC).", "r²SCAN single point with density of states (6 atoms, 200 k-points, 1,600-point k-mesh for the density of states, spin-polarised): 27 s on 4 vCPUs (AMD EPYC).", "r²SCAN+SOC single point with density of states (6 atoms, 200 k-points, 1,600-point k-mesh for the density of states): 16 s on 16 vCPUs (AMD EPYC).", "Together these used 51 vCPU-minutes."]}}